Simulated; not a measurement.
{"formula": "RaSrBiI", "space_group": "R3m", "property": "relaxed structure and formation energy", "method": {"name": "r²SCAN+rVV10", "program": "our DFT code", "known_error": "On compounds with a large volume per atom in our tests, it missed measured formation enthalpies by 0.06 eV per atom and volumes by 1.7% on average."}, "notes": ["A learned potential took the relaxation's first steps, and DFT finished it. No distortion of lower symmetry was looked for, except any that an order of spins or orbitals brings, so the crystal may be unstable against one.", "The values with spin–orbit coupling rest on a further run, with no atom moved. All the others leave it out. In our tests on six compounds, our DFT code and VASP differed by 0.01 eV per atom on average in the coupling's effect on the formation energy.", "The hull is built from a list of measured and predicted phases of these elements, in the same method. Most of those were relaxed by a learned potential and then loosely by DFT, which in a few left the potential's cell as it was.", "Without spin–orbit coupling, which lowers free atoms of Tl, Pb, Bi and Po, the cohesive energy is too high.", "Our list of phases has no other structure of this formula, so none was compared.", "Nearly all the compounds of Ra from which the hull is built are copies of like elements' compounds, so a missing competing phase is likelier than usual.", "Radium has no stable isotope, so this crystal is radioactive.", "Without spin–orbit coupling, the gap in r²SCAN+rVV10 of a compound of Pb, Bi or Po can be far wider than the real one, as it is in PbTe and Bi₂Te₃.", "With spin–orbit coupling a gap in r²SCAN+rVV10 is usually too narrow, so it needn't be nearer the real one than the gap without."], "values": {"formation_energy_eV_per_atom": -1.46, "energy_above_hull_meV_per_atom": 27, "cohesive_energy_eV_per_atom": 3.36, "band_gap_eV": 1.23, "gap_is_direct": false, "least_direct_gap_eV": 1.35, "density_g_per_cm3": 5.97, "volume_Å3_per_atom": 45.16, "magnetic_order": "none", "formation_energy_with_spin_orbit_eV_per_atom": -1.446, "band_gap_with_spin_orbit_eV": 0.76, "least_direct_gap_with_spin_orbit_eV": 0.88, "dimensions_of_bonding": 3, "is_polar": true, "nearest_neighbours_Å": {"Sr–Bi": 3.33, "Ra–Bi": 3.52, "Sr–I": 3.63}, "neighbours": {"Ra": "3 Bi at 3.52 Å and 3 I at 3.79 Å", "Sr": "3 Bi at 3.33 Å and 3 I at 3.63 Å", "Bi": "3 Sr at 3.33 Å and 3 Ra at 3.52 Å", "I": "3 Sr at 3.63 Å and 3 Ra at 3.79 Å [ISr₃Ra₃ octahedron, angles 84 to 94°]"}, "lowest_mixture_of_other_formulas": [{"formula": "Sr8Bi5I", "space_group": "I-4", "share_of_atoms": 0.438, "formation_energy_eV_per_atom": -1.252, "structure_is_from": "Alexandria"}, {"formula": "Ra2BiI", "space_group": "R-3m", "share_of_atoms": 0.375, "formation_energy_eV_per_atom": -1.473, "structure_is_by_analogy": true}, {"formula": "RaI2", "space_group": "Pnma", "share_of_atoms": 0.188, "formation_energy_eV_per_atom": -2.064, "structure_is_by_analogy": true}], "energy_above_that_mixture_meV_per_atom": 27}, "structure": {"cell": {"a": 5.068, "c": 24.359}, "sites": [["Ra", "3a", 0, 0, 0], ["Sr", "3a", 0, 0, 0.4794], ["Bi", "3a", 0, 0, 0.7473], ["I", "3a", 0, 0, 0.2341]], "relaxed_in": "r²SCAN+rVV10", "before_relaxation": {"source": "a guess, made by putting other elements into another crystal's structure, with its cell estimated from like compounds, by learned potentials and a fit to DFT's volumes", "space_group": "R3m", "cell": {"a": 5.069, "c": 24.653}, "sites": [["Ra", "3a", 0, 0, 0], ["Sr", "3a", 0, 0, 0.4767], ["Bi", "3a", 0, 0, 0.7454], ["I", "3a", 0, 0, 0.2258]]}}, "notes_on_the_results": {"notes": ["Through its 3 I, Ra shares edges with 3 Sr, and corners with 6 Ra (Ra–I–Ra 84°) and 3 Sr. Through its 3 I, Sr shares edges with 3 Ra, and corners with 3 Ra and 6 Sr (Sr–I–Sr 89°). That count leaves out Bi.", "The formation energy is relative to bcc Ra, fcc Sr (ferromagnetic in r²SCAN+rVV10, unlike the real metal; the moments lower that metal by about 8 meV per Sr atom), rhombohedral Bi and solid I₂.", "The relaxed crystal is itself among the listed phases, one built by analogy with a form of BaSrBiI.", "No moments survive from a start with parallel spins.", "The band gap is indirect, from Γ to the zone-boundary point k = (0, 0.5, 1). The least direct gap lies at Γ. Here k is in the reciprocal axes of the conventional cell."]}, "run_times": {"relaxation_and_ground_state": ["The learned potential PET-MAD, first guess at the structure, which DFT may not use (4 atoms): 13 s on 4 vCPUs (AMD EPYC).", "Our DFT code, r²SCAN+rVV10 single point, 2 runs (4 atoms): 29 s (32 k-points) and 60 s (49 k-points, spin-polarised) on 4 vCPUs (Intel Xeon).", "Our DFT code, r²SCAN+rVV10 relaxation, 2 runs (4 atoms): 2.1 min (242 k-points, 4 steps) and 3.5 min (49 k-points, 10 steps) on 4 vCPUs (Intel Xeon).", "Our DFT code, r²SCAN+rVV10 single point with band energies, 2 runs (4 atoms, 49 k-points): 26 s (bands at 8 k-points) and 39 s (bands at 35 k-points) on 4 vCPUs (Intel Xeon).", "Our DFT code, r²SCAN+rVV10+SOC single point with band energies (4 atoms, 32 k-points, bands at 8 k-points): 79 s on 4 vCPUs (Intel Xeon).", "Our DFT code, r²SCAN+rVV10+SOC single point with band energies (4 atoms, 32 k-points, with a search for the band edges over many further k-points): 62 s on 16 vCPUs (Intel Xeon).", "Together these used 55 vCPU-minutes."]}}